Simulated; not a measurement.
{"conductor": "TaN (WC type)", "boundary": "(20-23) twin boundary", "disorientation_deg": 93, "series": ["The resistance of grain boundaries in TaN (WC type): twins by 180° on planes through [1-210]", "The resistance of grain boundaries in TaN (WC type): twins by 180° about the boundary's normal", "The resistance of the (20-23) twin boundary in WC type conductors"], "method": "Landauer transmission at zero bias between two semi-infinite perfect crystals, from plane-wave PAW DFT in our DFT code, in r²SCAN, PBEsol, LAK (the meta-GGA of Lebeda, Aschebrock and Kümmel) and PBEsol+SOC (with spin–orbit coupling), all on one structure. The junction's potential comes from a slab of 178 atoms, with about 25 Å or more of each crystal, k-points that span 57 Å or more, Fermi–Dirac occupations at 300 K and no search for lower electronic states. Each crystal's potential comes from a bulk run of its own. The plane waves fade out smoothly around 510 eV in r²SCAN, 480 eV in PBEsol, 570 eV in LAK and 480 eV in PBEsol+SOC. The conductance per area, G, is averaged over the electrons' energies at 300 K, with the atoms at rest, and is summed over 1,078 inequivalent k-points in r²SCAN, which the program refined. With G₁ and G₂ the perfect crystals' ballistic conductances, the specific resistance is 1/G − (1/G₁ + 1/G₂)/2, a formula that takes the arriving electrons' directions to be randomised. 1 fΩ m² is 10⁻¹⁵ Ω m². In r²SCAN, PBEsol, LAK and PBEsol+SOC we left out the program's second self-consistent run, at 300 K and on refined k-points.", "structure_found_by": "The clean boundary is flat, ordered and at 0 K. 5,026 trials on interatomic potentials, ranked by the learned potential PET-MAD, proposed its forms, at the crystal's own composition. r²SCAN relaxed the best in a periodic bicrystal, whose boundaries are about 12 Å apart, and this is the lowest that ended soundly, or the simplest that ties with it. It was then set between two perfect crystals at r²SCAN's lattice, which were held at the offset of that bicrystal's grains, and r²SCAN relaxed the 18 Å between them again, in a slab with about 7 Å or more of each.", "tests": "On 15 ordered grain boundaries in 11 conductors, 25 Å of each crystal in the slab changed the resistance by at most 0.5%. Relaxing a region about 10 Å thicker around each of those boundaries changed its resistance by at most 2%. As a second code, SIESTA with TBtrans repeated 200 of our smaller ordered boundaries in PBEsol, on the same structures and by the same formula. Of those, 95 had a guest, and 183 were drawn at random. It gave no result on 2 more. Our DFT code's whole resistance differed from SIESTA's by a median 1.3%, and by at most 20%.", "lab_check": "We found no usable measurement of the resistance of a boundary or fault in such a compound. On elemental metals' clean boundaries this method missed its lab check, as in earlier studies, since real polycrystals resisted up to several times as much.", "doubts": ["Some of these results are doubtful; see the notes after them."], "results": {"r²SCAN": {"specific_resistance_fOhm_m2": 98.0, "conductance_per_fOhm_m2": 0.007495, "perfect_crystal's_ballistic_conductance_per_fOhm_m2": 0.0282, "percent_of_channels_reflected": 73.4, "program's_estimate_of_the_k_sum's_error_in_the_conductance_percent": 1.0}, "PBEsol": {"specific_resistance_fOhm_m2": 125, "conductance_per_fOhm_m2": 0.006606, "perfect_crystal's_ballistic_conductance_per_fOhm_m2": 0.0377, "percent_of_channels_reflected": 82.5, "program's_estimate_of_the_k_sum's_error_in_the_conductance_percent": 0.9}, "LAK": {"specific_resistance_fOhm_m2": 86.6, "conductance_per_fOhm_m2": 0.007653, "perfect_crystal's_ballistic_conductance_per_fOhm_m2": 0.0227, "percent_of_channels_reflected": 66.3, "program's_estimate_of_the_k_sum's_error_in_the_conductance_percent": 1.0}, "PBEsol+SOC": {"specific_resistance_fOhm_m2": 258, "conductance_per_fOhm_m2": 0.003113, "perfect_crystal's_ballistic_conductance_per_fOhm_m2": 0.0159, "percent_of_channels_reflected": 80.4, "program's_estimate_of_the_k_sum's_error_in_the_conductance_percent": 1.0}}, "range_across_methods_as_percent_of_their_mean": 121.0, "resistivity_that_one_such_boundary_across_a_line_every_10_nm_would_add_uOhm_cm": {"r²SCAN": 980, "PBEsol": 1250, "LAK": 866, "PBEsol+SOC": 2580}, "copper_calculated_likewise": {"boundary": "Σ5 (210)[001] symmetric tilt boundary", "specific_resistance_fOhm_m2": {"r²SCAN": 0.142, "PBEsol": 0.14, "LAK": 0.146}, "this_boundary's_over_that": {"r²SCAN": 690, "PBEsol": 890, "LAK": 590}}, "the_boundary": {"about": "In r²SCAN, for the clean boundary in the periodic bicrystal. A bond joins unlike atoms within 2.78 Å. An atom is disturbed if its neighbours lie, as a root mean square, over a tenth of the shortest bond from their places in either grain.", "lattice_constants_A": [2.937, 2.937, 2.885], "energy_J_m2": 2.385, "excess_volume_A3_per_A2": 0.52, "repeat's_area_A2": 28.1, "the_boundary's_plane_is": "no mirror or glide plane", "disturbed_atoms_per_nm2": 53.4, "net_bonds_missing_per_nm2": 21.4, "shortest_distances_A": {"bicrystal": {"N–N": 2.59, "N–Ta": 1.97, "Ta–Ta": 2.82}, "bulk": {"N–N": 2.88, "N–Ta": 2.23, "Ta–Ta": 2.88}}}, "its_electrons": {"method": "r²SCAN", "percent_reflected_at_0.15_eV_below_the_Fermi_level_at_it_and_0.15_eV_above": [77, 72, 77], "least_and_most_Bader_charge_e": {"between_the_crystals": {"N": [-1.71, -1.59], "Ta": [1.07, 2.04]}, "in_the_lower_crystal": {"Ta": 1.66, "N": -1.66}}}, "structure": {"repeat_in_the_plane_A": [[2.9365, 0.0, 0.0], [1.4683, 9.5652, 0.0]], "lower_crystal": {"fills_the_heights_below_A": 3.203, "vectors_A": [[-2.9365, 0.0, 0.0], [1.4683, -9.5652, 0.0], [1.4683, -3.7684, 0.767]], "atoms_A": [["Ta", 1.468, 7.048, 5.951], ["N", 1.468, 7.531, 8.125]]}, "atoms_between_A": [["N", 2.937, 1.447, 3.525], ["Ta", 1.468, 8.785, 3.65], ["N", 2.937, 7.241, 4.298], ["Ta", 2.937, 5.026, 4.419], ["N", 1.468, 3.482, 5.058], ["Ta", 1.468, 1.252, 5.177], ["N", 1.468, 9.267, 5.821], ["Ta", 1.468, 7.046, 5.965], ["N", 2.937, 5.512, 6.617], ["Ta", 2.937, 3.296, 6.714], ["N", 1.468, 1.748, 7.319], ["Ta", 2.937, 9.065, 7.479], ["N", 1.468, 7.529, 8.187], ["Ta", 1.468, 5.339, 8.293], ["N", 2.937, 3.792, 8.866], ["Ta", 2.937, 1.519, 8.955], ["N", 1.468, 0.022, 9.511], ["Ta", 2.937, 7.405, 9.901], ["N", 1.468, 5.843, 10.469], ["Ta", 1.468, 3.521, 10.528], ["N", 2.937, 2.044, 11.064], ["Ta", 1.468, 0.558, 11.455], ["Ta", 2.937, 5.534, 12.134], ["N", 1.468, 4.039, 12.503], ["Ta", 1.468, 8.572, 13.286], ["N", 1.468, 6.484, 13.36], ["N", 1.468, 0.7, 13.903], ["Ta", 1.468, 2.913, 14.12], ["Ta", 2.937, 6.562, 14.91], ["N", 2.937, 4.352, 14.958], ["N", 1.468, 8.153, 15.536], ["Ta", 2.937, 0.803, 15.591], ["N", 1.468, 2.314, 16.314], ["Ta", 1.468, 4.541, 16.479], ["N", 2.937, 6.114, 17.095], ["Ta", 2.937, 8.334, 17.185], ["N", 2.937, 0.297, 17.823], ["Ta", 2.937, 2.501, 17.976], ["N", 1.468, 4.063, 18.629], ["Ta", 1.468, 6.298, 18.745], ["N", 2.937, 7.84, 19.377], ["Ta", 1.468, 0.487, 19.501], ["N", 2.937, 2.033, 20.147], ["Ta", 2.937, 4.258, 20.275], ["N", 1.468, 5.805, 20.915], ["Ta", 1.468, 8.029, 21.042]], "upper_crystal": {"fills_the_heights_above_A": 21.361, "vectors_A": [[2.9365, 0.0, 0.0], [-1.4683, 9.5652, 0.0], [-1.4683, 3.7684, 0.767]], "atoms_A": [["Ta", 2.937, 2.517, 17.974], ["N", 2.937, 2.035, 20.147]]}}, "notes_on_the_results": {"doubts": ["Few or none of the search's random starts led straight to this form, so a lower one may well exist.", "In r²SCAN, PBEsol, LAK and PBEsol+SOC: a crystal has few channels. ", "In PBEsol+SOC: a crystal's potential in the slab strays from its bulk's by over 0.15 eV somewhere, so the slab may be too short.", "In PBEsol+SOC: the program warned of cutoff below recommended.", "In the transmission's longer slab r²SCAN leaves a force of 0.13 eV/Å on a relaxed atom."]}, "run_times": ["r²SCAN relaxation between two leads, in our DFT code (82 atoms): 18 s on one H100.", "r²SCAN transmission in our DFT code (178 atoms): 224 s on one H100.", "PBEsol transmission in our DFT code (178 atoms): 292 s on one H100.", "LAK transmission in our DFT code (178 atoms): 248 s on one H100.", "transmission in our DFT code, with no result as it ran out of memory: 265 s on one H100.", "PBEsol+SOC transmission in our DFT code, in which at least one calculation stopped for want of memory: 1,230 s on 32 vCPUs (Intel Xeon).", "PBEsol+SOC transmission in our DFT code (178 atoms): 1,911 s on one H100."]}